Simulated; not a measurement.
{"formula": "C12H10ClIN2", "space_group": "P-1", "property": "orbital make-up of the electronic states", "method": {"name": "r²SCAN+rVV10, with Löwdin's projections of the states", "program": "our DFT code", "known_error": "In our tests on 61 crystals, our DFT code and VASP agreed within 0.05 eV on a centre and 1 point on a share nine times in ten, but another choice of orbitals often changes a share by 10 to 60% of itself, and typically moves a centre by 0.1 eV, or by 0.3 for an early metal's d and 0.7 for a metal's p."}, "notes": ["Our DFT code projects the states on free atoms' orbitals, made orthogonal by Löwdin's method, and our own script averages over energy, so counts and shares are approximate.", "A shell's centre is the mean energy of the middle 80% of its filled states, over all its element's atoms, and its marks are the means around their 10% and 90% points. Its count includes its share of the bonds, so a formally empty shell has one too.", "Energies are from the valence-band top, and states are counted down to −12 eV. A shell may have gaps between its marks, so its centre is a mean and needn't be a level. Weight in a distant band can pull a mark far out, and the centre too.", "The shares of the highest filled and the lowest empty state are means over any states that are degenerate with them. Those within 0.3 eV can differ, since a flatter band nearby can outweigh that state.", "The rest of the states lies in shells that aren't named, such as most elements' outer s, or in no orbital, as between the atoms.", "These states are calculated without spin–orbit coupling, which would split I 5p.", "The remaining notes are on the crystal's structure and ground state.", "With spin–orbit coupling a gap in r²SCAN+rVV10 is usually too narrow, so it needn't be nearer the real one than the gap without."], "caution": "Some of these results are doubtful; see the notes after them.", "structure": {"cell": {"a": 6.307, "b": 7.085, "c": 14.034, "alpha": 76.34, "beta": 80.08, "gamma": 80.05}, "sites": [["C", "2i", 0.0155, 0.2227, 0.028], ["C", "2i", 0.105, 0.3596, 0.1536], ["C", "2i", 0.1303, 0.4437, 0.7016], ["C", "2i", 0.1475, 0.1666, 0.6261], ["C", "2i", 0.162, 0.3046, 0.0638], ["C", "2i", 0.1792, 0.3618, 0.6141], ["C", "2i", 0.1852, 0.806, 0.916], ["C", "2i", 0.1917, 0.0757, 0.5466], ["C", "2i", 0.2354, 0.7523, 0.8257], ["C", "2i", 0.2533, 0.467, 0.52], ["C", "2i", 0.2666, 0.1826, 0.4541], ["C", "2i", 0.298, 0.3779, 0.4396], ["H", "2i", 0.0583, 0.1816, 0.9568], ["H", "2i", 0.0703, 0.3461, 0.7699], ["H", "2i", 0.0847, 0.0876, 0.6987], ["H", "2i", 0.1694, 0.9239, 0.5566], ["H", "2i", 0.2089, 0.428, 0.1853], ["H", "2i", 0.2747, 0.6193, 0.5094], ["H", "2i", 0.32, 0.3263, 0.0215], ["H", "2i", 0.3036, 0.87, 0.9414], ["H", "2i", 0.3546, 0.4596, 0.3665], ["H", "2i", 0.3851, 0.7716, 0.7761], ["N", "2i", 0.0914, 0.6695, 0.7937], ["N", "2i", 0.1524, 0.6217, 0.7004], ["I", "2i", 0.4208, 0.7691, 0.1669], ["Cl", "2i", 0.3181, 0.0667, 0.3549]], "relaxed_in": "r²SCAN+rVV10", "starting_structure": "a measured one from the Crystallography Open Database"}, "values": {"filled_shells": {"C 2p": {"electrons_per_atom": 2.7, "centre_eV": -5.56, "lower_mark_eV": -9.7, "upper_mark_eV": -1.9}, "H 1s": {"electrons_per_atom": 0.7, "centre_eV": -6.54, "lower_mark_eV": -10.1, "upper_mark_eV": -3.9}, "N 2p": {"electrons_per_atom": 2.7, "centre_eV": -5.4, "lower_mark_eV": -9.4, "upper_mark_eV": -2.0}, "I 5p": {"electrons_per_atom": 5.7, "centre_eV": -0.15, "lower_mark_eV": -0.3, "upper_mark_eV": 0.0}, "Cl 3p": {"electrons_per_atom": 5.0, "centre_eV": -3.7, "lower_mark_eV": -7.0, "upper_mark_eV": -1.9}}, "shares_within_0.3_eV_of_the_valence_band_top_percent": {"I 5p": 93, "C 2p": 3, "N 2p": 1, "H 1s": 1, "the rest": 2}, "shares_within_0.3_eV_of_the_conduction_band_bottom_percent": {"C 2p": 76, "N 2p": 18, "I 5p": 2, "Cl 3p": 1, "the rest": 4}, "shares_of_the_highest_filled_state_percent": {"I 5p": 95, "C 2p": 2, "N 2p": 1, "H 1s": 1, "the rest": 1}, "shares_of_the_lowest_empty_state_percent": {"C 2p": 76, "N 2p": 16, "I 5p": 2, "Cl 3p": 1, "the rest": 4}}, "ground_state": {"method": "r²SCAN+rVV10", "program": "our DFT code", "energy_above_hull_meV_per_atom": 322, "magnetic_order": "none"}, "notes_on_the_results": {"notes": ["What a shell has below the lowest energy that is counted, as in the 2s bands of N, O and F, is left out, so its count can be short. That limit may run through a band here, so the marks and centres of H 1s may depend on it.", "The remaining notes are on the crystal's structure and ground state.", "Its volume ends 6% smaller than in the measured structure from which it began. The calculation leaves out thermal and zero-point expansion.", "In our tests on crystals of molecules, so narrow a gap in r²SCAN+rVV10 was typically 25 to 40% narrower than HSE06's, which may itself be too narrow."]}, "run_times": {"this_property": ["Our DFT code, r²SCAN+rVV10 single point with density of states (52 atoms, 48 k-points, 288-point k-mesh for the density of states): 1.7 min on 16 vCPUs (AMD EPYC)."]}}